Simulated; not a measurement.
{"material": "amorphous W₅₇N₂₈P₁₅", "family": "amorphous metals", "design": {"base": "W", "second": "P", "second_percent": 15, "third": "N", "third_percent": 28, "fourth": null, "fourth_percent": 0}, "nominal_atomic_percent": {"N": 28.0, "P": 15.0, "W": 57.0}, "method": "One cell of this glass, which learned potentials quenched from the melt and DFT then relaxed. One cell's values scatter about the glass's. Where there is nitrogen, springs keep its atoms from pairing while a cell is hot, so a real melt might lose that nitrogen as gas. So fast a quench leaves more disorder than a real glass has, and the composition may really crystallise or unmix. VASP then calculated the cells in r²SCAN at one k-point, without spin. A cell counts as relaxed if no force is over 0.15 eV/Å. For the moduli, our DFT code relaxed the atoms of this cell further, to a tolerance of 0.01 eV/Å, in r²SCAN at one k-point, at VASP's volume and with spin treated as in VASP. No atom moved by more than 0.06 Å. Our DFT code then relaxed the atoms again under each of six strains, at ±1%. A cell gives no moduli if an atom then moves by over 0.15 Å. One k-point is coarse for a metal, so a finer mesh could move the moduli either way. The moduli are Voigt's averages, an upper bound. Neighbours are counted within the mean of their solid-angle shells (but within 0.4 Å of the sum of their covalent radii for a pair with N, or of B or P with B, Si, P or Ge), and their means are over the atoms. The mean bond length averages each kind of bond's median. The formation energy is from the elements' crystals and molecules, whose runs had their own cutoff and k-meshes, with no correction.", "check_against_measurements": {"summary": "Against measurements on amorphous metals, this method's mean error, and its root-mean-square error in a change, were: density 3% high and 9% (31 cases); Young's modulus 9% low and 17% (58 cases, and 2 with no value). Over amorphous materials of all sorts, they were 1% high and 2% for 50 bond lengths, and 1% high and 13% for 53 coordination numbers. No formation energy or thermal conductivity was compared. Magnetisations were compared almost only for alloys rich in Fe, Co and Ni. The spins start parallel, so a dilute alloy can keep a moment here and really be no ferromagnet, as Co₄₅Y₅₅ did, with 0.12 T. Moduli for which DFT relaxed the atoms under strain, as here, weren't compared with measurements. In those that were, a learned potential proposed how the atoms shift, which relaxes them less fully, and so gives stiffer values. So this record's method is probably further below measured moduli, on average, than that comparison shows.", "properties": {"density": {"bar": "missed, with an error in a change of 9%, against a bar of 5.5% and 80% for predicting no change", "least_change_taken_as_resolved": "10%"}, "Young's modulus": {"bar": "unchecked", "least_change_taken_as_resolved": "22%"}}}, "atoms_in_the_cell": {"N": 29, "P": 15, "W": 58}, "density_g_per_cm3": 13.839, "youngs_modulus_gpa": 195.094, "mean_coordination": 8.843, "mean_bond_length_angstrom": 2.593, "formation_energy_ev_per_atom": -0.032, "bulk_modulus_gpa": 226.808, "shear_modulus_gpa": 71.904, "failures": [], "structure_from_the_learned_potential": {"cubic_cell_side_angstrom": 11.134, "positions_angstrom": {"N": [[8.016, 1.837, 6.491], [11.072, 8.082, 1.674], [10.948, 3.833, 4.244], [4.788, 8.39, 9.85], [2.115, 8.213, 5.743], [10.499, 10.038, 6.279], [9.605, 8.614, 3.884], [4.291, 1.135, 2.255], [5.091, 1.121, 8.657], [2.506, 7.801, 8.562], [0.032, 4.779, 0.527], [2.16, 5.6, 10.433], [3.505, 4.31, 1.342], [10.686, 0.105, 0.671], [9.736, 2.565, 1.467], [4.504, 3.269, 7.317], [5.44, 2.32, 10.863], [2.735, 1.956, 11.028], [2.279, 5.567, 6.885], [1.189, 9.65, 3.622], [4.592, 4.788, 9.655], [2.879, 9.964, 0.451], [6.064, 2.991, 5.127], [2.187, 3.18, 8.734], [8.45, 9.167, 7.435], [5.84, 3.491, 2.525], [3.135, 10.457, 8.941], [1.292, 1.237, 2.603], [8.27, 3.075, 3.793]], "P": [[8.097, 5.103, 10.913], [5.928, 10.752, 5.545], [2.491, 0.362, 5.709], [7.96, 4.975, 6.232], [8.531, 10.28, 9.999], [10.841, 7.484, 9.534], [10.824, 5.259, 7.936], [9.042, 5.628, 2.727], [10.777, 6.509, 5.255], [8.015, 0.22, 2.458], [9.948, 0.663, 4.388], [2.863, 3.736, 4.524], [3.863, 8.844, 3.088], [6.987, 6.832, 8.256], [2.137, 6.469, 2.965]], "W": [[4.644, 8.754, 0.669], [5.949, 7.789, 3.495], [3.292, 6.334, 0.842], [2.157, 1.013, 9.137], [2.142, 9.62, 7.34], [7.951, 3.61, 1.74], [0.246, 8.838, 5.035], [4.16, 2.77, 9.366], [5.827, 4.682, 7.967], [6.95, 4.658, 4.023], [2.686, 11.039, 3.369], [9.982, 3.378, 10.649], [6.207, 1.508, 1.451], [1.84, 9.163, 10.06], [0.875, 7.196, 7.332], [7.179, 9.524, 1.08], [5.665, 6.297, 5.786], [1.535, 0.391, 0.775], [0.626, 6.674, 0.399], [9.656, 2.801, 5.541], [8.58, 4.83, 8.571], [5.536, 6.524, 10.247], [5.986, 1.855, 6.867], [3.101, 5.776, 8.66], [8.508, 7.414, 10.298], [4.836, 10.561, 7.73], [10.264, 9.604, 8.277], [2.761, 2.5, 1.948], [8.694, 10.971, 6.318], [0.286, 0.659, 6.852], [4.643, 2.181, 4.009], [9.228, 7.143, 7.226], [10.87, 0.589, 9.79], [5.367, 4.277, 0.576], [10.507, 9.3, 0.161], [0.848, 4.436, 5.893], [6.544, 9.086, 9.262], [4.429, 5.092, 3.104], [6.465, 0.509, 10.034], [6.852, 8.636, 6.397], [5.426, 10.699, 3.146], [1.838, 8.798, 1.832], [3.144, 6.404, 5.289], [8.841, 1.087, 0.398], [7.215, 3.02, 9.969], [8.869, 1.712, 8.38], [10.807, 3.906, 2.262], [8.431, 6.968, 4.72], [4.068, 9.039, 5.46], [0.882, 2.038, 4.426], [2.729, 2.509, 6.713], [7.884, 9.592, 4.093], [4.516, 7.74, 7.889], [1.513, 3.628, 10.705], [6.862, 6.405, 1.485], [0.172, 2.962, 8.171], [7.332, 1.447, 4.477], [9.078, 7.924, 2.071]]}}, "structure_relaxed_by_dft": {"cubic_cell_side_angstrom": 11.144, "positions_angstrom": {"N": [[7.997, 1.419, 6.576], [11.044, 8.099, 1.68], [10.891, 3.879, 4.4], [4.485, 8.318, 9.963], [1.967, 8.277, 5.787], [11.053, 10.016, 6.579], [9.538, 8.597, 3.843], [4.283, 1.211, 2.297], [5.524, 1.243, 8.481], [2.373, 7.788, 8.561], [0.124, 4.787, 0.708], [2.119, 5.667, 10.517], [3.433, 4.325, 1.348], [10.679, 0.083, 0.697], [9.734, 2.597, 1.412], [4.618, 3.36, 7.197], [5.325, 2.288, 10.84], [2.488, 1.896, 0.105], [2.283, 5.588, 6.9], [1.145, 9.655, 3.606], [4.487, 4.77, 9.638], [2.866, 9.908, 0.455], [6.264, 3.015, 5.032], [2.322, 3.193, 8.837], [8.676, 9.105, 7.169], [5.88, 3.532, 2.497], [3.031, 10.466, 8.916], [1.402, 1.178, 2.541], [8.363, 3.058, 3.758]], "P": [[8.368, 5.161, 10.695], [5.863, 10.782, 5.502], [2.606, 0.32, 5.717], [7.816, 5.054, 6.235], [8.47, 10.213, 9.92], [10.742, 7.387, 9.547], [10.799, 5.19, 8.059], [9.048, 5.619, 2.711], [10.809, 6.526, 5.236], [7.962, 0.255, 2.393], [10.145, 0.738, 4.406], [2.874, 3.756, 4.552], [3.909, 8.851, 3.126], [6.901, 7.042, 8.295], [2.186, 6.47, 3.1]], "W": [[4.636, 8.744, 0.749], [6.014, 7.786, 3.462], [3.254, 6.355, 0.911], [2.186, 1.085, 9.33], [1.874, 9.645, 7.353], [7.961, 3.692, 1.658], [0.095, 8.894, 4.926], [4.325, 2.779, 9.173], [5.9, 4.779, 8.008], [7.01, 4.67, 4.017], [2.736, 10.974, 3.393], [10.101, 3.449, 10.697], [6.197, 1.581, 1.371], [1.834, 9.158, 10.059], [0.792, 7.099, 7.328], [7.149, 9.552, 1.069], [5.654, 6.403, 5.811], [1.497, 0.28, 0.785], [0.527, 6.709, 0.373], [9.598, 2.856, 5.602], [8.676, 4.234, 8.248], [5.479, 6.464, 10.249], [5.924, 1.879, 6.611], [3.023, 5.81, 8.717], [8.404, 7.604, 10.275], [4.633, 10.718, 7.8], [10.29, 9.441, 8.406], [2.802, 2.643, 2.1], [9.07, 10.823, 6.263], [0.349, 0.896, 6.639], [4.733, 2.235, 4.011], [9.167, 7.044, 7.222], [10.858, 0.495, 9.724], [5.3, 4.279, 0.551], [10.464, 9.318, 0.172], [0.941, 4.339, 5.968], [6.243, 9.161, 9.466], [4.406, 5.032, 3.196], [6.544, 0.51, 10.019], [6.805, 8.731, 6.408], [5.424, 10.726, 3.118], [1.84, 8.686, 1.847], [3.106, 6.557, 5.387], [8.889, 1.107, 0.376], [7.169, 3.113, 10.1], [8.85, 1.677, 8.45], [10.786, 3.871, 2.385], [8.452, 6.945, 4.697], [3.994, 9.186, 5.532], [0.947, 2.12, 4.234], [2.873, 2.477, 6.685], [7.854, 9.639, 4.06], [4.418, 7.856, 7.933], [1.515, 3.653, 10.833], [6.866, 6.39, 1.379], [0.348, 2.893, 8.242], [7.564, 1.367, 4.494], [9.01, 7.907, 2.033]]}}, "run_times": ["tight r²SCAN relaxation in our DFT code, 6 runs (98 to 102 atoms): 33 to 117 s each on 16 vCPUs (AMD EPYC, Intel Xeon).", "r²SCAN relaxations in our DFT code at a strain of each sign, 19 runs (98 to 102 atoms): 51 to 147 s each on 16 vCPUs (AMD EPYC, Intel Xeon)."]}